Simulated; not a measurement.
{"material": "amorphous SiO₂/largely crystalline HfO₂ with an oxide layer of 50% Mo and 50% Ta", "family": "dipole layers between amorphous silica and largely crystalline hafnia", "design": {"dopant": "Mo", "codopant": "Ta", "share": 50}, "added_cations_1e14_per_cm2": {"Mo": 3.63, "Ta": 3.63}, "method": "Learned potentials made this structure. NEP89 quenched the two films, and PET-MAD relaxed them, and then, with every mass set to 25 u, melted the middle of the stack at 5000 K, held it at 3200 K for 4.5 ps, cooled it to 1400 K in 9 ps and then to 100 K, and relaxed it. r²SCAN at 500 eV (PAW, Γ point, dipole correction) then relaxed it for up to 12 steps, towards 0.12 eV/Å. Atoms tagged 0 stayed where the potentials put them, and those tagged 2 moved as one body. The undoped stacks' and crystalline oxides' values were calculated beforehand in the DFT code, with the same PAW files. A threshold shift is the vacuum step of a blank, which is the same stack with a layer of HfO₂, less this stack's.", "check_against_measurements": "This method missed its check: for six elements, differences between mean shifts were 0.32 V off, where 0.25 was allowed and predicting no change gives 0.44. That supports a large change's direction, and not its size. The other quantities are unchecked. No measured shift was compared for Mo.", "limits": "There is no silicon channel, gate metal or fixed charge, and the layer was put at the interface by hand. The potentials have no explicit long-range electrostatics. PET-MAD's energies favour large dipoles more than r²SCAN's do, so it probably exaggerates differences between layers. The slab's free faces can set its gap. The melt's height is fixed by an assumed volume for each oxide, which the added thickness mostly repeats.", "note": "This is one small glass. Its step scatters from glass to glass by 0.6 to 1.2 V, depending on the layer, so only the mean of many is a prediction. A state's shares are as the DFT code divides it among the atoms, and another division would give other shares.", "zero_of_the_shifts": "The blank only adds HfO₂ to HfO₂, which should shift nothing, yet its vacuum step lies 0.26 ± 0.05 V from that of the stack with no layer, for an unknown cause. So the zero of these shifts is unsure by about that much, and those from the blank were mostly more negative than the measured ones.", "threshold_shift_of_all_cells_V": {"mean": -0.344, "standard_error": 0.074, "cells": 125, "mean_from_the_stack_with_no_layer": -0.078}, "r2SCAN": {"vacuum_step_hafnia_less_silica_eV": -1.86, "slab_gap_eV": 2.323, "highest_filled_state_shares": {"O": 0.93, "Si": 0.07, "Hf": 0.0, "Mo": 0.0, "Ta": 0.0}, "lowest_empty_state_shares": {"O": 0.39, "Si": 0.0, "Hf": 0.05, "Mo": 0.55, "Ta": 0.0}, "threshold_shift_V": 0.301, "largest_force_left_eV_per_angstrom": 0.13, "dopants": {"Mo": {"effective_coordination_number": 3.95, "oxygen_bond_angstrom": 1.779, "share_of_its_oxygens_on_Si": 0.06, "share_of_its_oxygens_on_Hf": 0.76}, "Ta": {"effective_coordination_number": 4.89, "oxygen_bond_angstrom": 1.924, "share_of_its_oxygens_on_Si": 0.19, "share_of_its_oxygens_on_Hf": 0.71}}, "Si_O_Si_bridges": 44, "oxygens_on_one_Si": 7, "O_O_bonds": 0}, "structure_from_the_learned_potentials": {"cell_angstrom": [10.5, 10.5, 30.0], "elements": "O O Si O O O O Si Si O O Si O O O Si O O Si Si Si O O Si O O O Si O O Si Si O O O O O Si Si O O O Si Si O O Si O O Si O O O O O O O O O Si O Si Si O O O O Si Si O O Si O Hf O Hf O Hf Hf O O Hf Hf O O O O Hf O O O O O O O Hf O Hf O Hf O Hf O O Hf O O Hf O O O Hf O Hf O O O O O Hf O O O Hf O O O O Hf Hf O Hf Hf Hf O O O Hf O O O O O Hf O O O O O O O O O O O O O Mo O Ta Mo Mo O O O O Ta Mo O O Ta Ta O O", "tags": "011101000101001110010010000011001100010010101110111010100001101011110111112211121121222211222112111112122111222222221111121112121221121222211222111111111111111111111111111111", "positions_angstrom": [[2.293, 9.936, 7.019], [7.641, 0.67, 10.017], [4.556, 8.264, 13.312], [3.136, 5.33, 10.725], [10.026, 10.475, 7.224], [10.364, 4.194, 13.496], [7.614, 9.796, 5.915], [3.198, 8.731, 6.425], [0.568, 2.601, 8.492], [1.484, 7.192, 16.204], [9.346, 1.275, 5.127], [3.878, 0.118, 11.379], [1.461, 1.271, 8.5], [9.196, 4.045, 5.259], [5.857, 3.6, 12.077], [7.076, 6.274, 9.405], [5.841, 8.696, 14.157], [6.15, 9.936, 8.071], [1.002, 10.329, 7.919], [7.34, 4.089, 11.652], [3.392, 6.002, 7.301], [3.493, 7.612, 7.577], [7.991, 5.046, 12.79], [0.441, 7.893, 5.624], [5.853, 1.203, 6.109], [0.282, 7.858, 7.266], [1.754, 5.787, 7.367], [6.083, 5.442, 6.566], [10.102, 6.321, 11.986], [4.839, 0.185, 10.074], [0.398, 6.431, 8.076], [9.341, 2.633, 6.048], [7.132, 4.882, 10.205], [3.887, 2.974, 10.343], [2.081, 8.043, 5.352], [0.166, 2.857, 6.95], [4.703, 9.292, 5.943], [3.078, 4.167, 9.601], [6.062, 10.117, 6.454], [10.09, 9.16, 5.043], [3.36, 3.509, 12.939], [6.029, 2.026, 8.57], [2.963, 6.266, 12.031], [9.2, 10.286, 5.819], [0.84, 9.52, 9.297], [1.555, 3.719, 9.19], [0.729, 10.135, 10.804], [9.614, 5.577, 7.481], [10.142, 0.816, 11.065], [4.414, 2.893, 11.904], [9.65, 2.492, 9.266], [6.267, 6.156, 8.009], [4.395, 6.792, 12.634], [4.55, 5.86, 6.1], [2.249, 0.123, 11.201], [10.116, 6.56, 5.113], [7.469, 5.895, 5.793], [5.995, 3.833, 6.57], [8.076, 2.392, 7.028], [6.187, 0.549, 9.258], [4.256, 9.27, 12.135], [9.087, 5.544, 5.904], [8.891, 1.657, 10.441], [3.85, 4.76, 8.271], [0.019, 8.855, 11.509], [2.059, 7.471, 11.462], [7.642, 7.584, 9.921], [0.47, 7.349, 11.135], [6.465, 2.39, 7.052], [8.279, 2.791, 11.424], [0.371, 6.697, 9.63], [9.484, 5.562, 13.265], [9.424, 9.484, 21.186], [6.497, 3.366, 19.627], [4.59, 0.49, 22.947], [8.082, 1.752, 24.526], [8.135, 4.817, 19.133], [8.234, 0.667, 20.763], [1.088, 2.173, 20.874], [6.328, 2.903, 24.955], [7.892, 7.515, 19.316], [6.023, 7.178, 18.478], [9.828, 4.337, 23.424], [2.785, 1.694, 17.04], [4.59, 5.74, 22.942], [9.835, 0.461, 24.9], [1.079, 0.495, 22.943], [4.584, 6.999, 24.523], [10.162, 5.057, 17.011], [2.949, 9.352, 17.257], [9.838, 8.152, 24.953], [8.086, 8.468, 23.14], [4.587, 8.466, 23.135], [6.532, 1.888, 21.077], [3.086, 4.037, 17.861], [4.583, 1.752, 24.526], [4.531, 2.898, 20.093], [3.55, 4.577, 19.573], [6.19, 9.906, 21.284], [1.215, 3.603, 17.428], [4.36, 8.094, 19.305], [1.08, 1.752, 24.525], [3.245, 9.22, 21.317], [1.079, 3.219, 23.134], [1.081, 7.003, 24.52], [4.619, 0.303, 18.882], [6.224, 6.999, 20.921], [10.063, 8.2, 15.624], [6.339, 0.461, 24.898], [4.582, 3.214, 23.131], [2.832, 5.71, 24.886], [9.835, 9.589, 23.427], [8.078, 5.745, 22.943], [2.831, 4.333, 23.421], [8.08, 3.218, 23.136], [1.074, 5.743, 22.94], [4.253, 6.856, 16.884], [2.252, 3.941, 21.184], [6.746, 4.468, 21.282], [8.959, 1.321, 17.43], [9.995, 6.966, 20.62], [2.832, 8.15, 24.952], [1.177, 5.127, 19.082], [4.828, 0.908, 20.925], [9.962, 4.516, 21.316], [6.333, 5.71, 24.899], [8.0, 3.397, 16.765], [6.332, 8.151, 24.957], [4.383, 7.497, 21.246], [6.338, 9.585, 23.429], [8.09, 0.494, 22.945], [2.804, 9.622, 19.375], [7.999, 6.041, 20.862], [6.331, 4.336, 23.426], [9.756, 1.732, 21.29], [9.83, 2.904, 24.953], [2.832, 0.46, 24.894], [8.084, 7.0, 24.527], [2.831, 2.901, 24.951], [5.39, 5.267, 19.023], [2.604, 0.922, 20.403], [1.084, 8.469, 23.129], [9.829, 5.711, 24.896], [2.835, 9.585, 23.426], [1.017, 8.903, 19.347], [8.285, 8.885, 15.136], [7.244, 6.198, 16.878], [4.424, 1.33, 12.294], [0.693, 9.549, 14.481], [6.236, 8.726, 17.189], [2.095, 5.654, 13.234], [9.281, 1.034, 14.031], [8.828, 10.27, 18.883], [1.441, 1.877, 14.093], [3.358, 8.342, 14.469], [10.476, 2.248, 16.336], [4.953, 0.359, 15.811], [0.197, 0.774, 14.886], [7.485, 0.704, 16.325], [6.693, 9.611, 15.66], [3.058, 7.916, 16.206], [8.437, 4.967, 17.32], [0.628, 2.436, 18.988], [9.75, 7.891, 17.571], [5.502, 2.598, 17.584], [9.564, 6.531, 14.558], [1.708, 3.858, 13.861], [4.446, 1.254, 17.261], [2.832, 6.332, 20.776], [10.13, 10.332, 16.524], [0.892, 5.671, 20.797], [9.624, 8.591, 19.335], [1.944, 4.2, 15.596], [7.97, 2.066, 19.088]]}, "structure_after_r2SCAN": {"cell_angstrom": [10.5, 10.5, 30.0], "elements": "O O Si O O O O Si Si O O Si O O O Si O O Si Si Si O O Si O O O Si O O Si Si O O O O O Si Si O O O Si Si O O Si O O Si O O O O O O O O O Si O Si Si O O O O Si Si O O Si O Hf O Hf O Hf Hf O O Hf Hf O O O O Hf O O O O O O O Hf O Hf O Hf O Hf O O Hf O O Hf O O O Hf O Hf O O O O O Hf O O O Hf O O O O Hf Hf O Hf Hf Hf O O O Hf O O O O O Hf O O O O O O O O O O O O O Mo O Ta Mo Mo O O O O Ta Mo O O Ta Ta O O", "tags": "011101000101001110010010000011001100010010101110111010100001101011110111112211121121222211222112111112122111222222221111121112121221121222211222111111111111111111111111111111", "positions_angstrom": [[2.293, 9.936, 7.019], [7.62, 0.61, 9.986], [4.404, 8.138, 13.26], [3.112, 5.202, 10.781], [10.026, 10.475, 7.224], [10.249, 3.947, 13.286], [7.614, 9.796, 5.915], [3.198, 8.731, 6.425], [0.568, 2.601, 8.492], [1.266, 6.733, 16.078], [9.346, 1.275, 5.127], [3.828, -0.021, 11.318], [1.461, 1.271, 8.5], [9.196, 4.045, 5.259], [5.719, 3.485, 12.078], [7.142, 6.178, 9.369], [5.701, 8.647, 14.029], [6.15, 9.936, 8.071], [1.002, 10.329, 7.919], [7.194, 3.975, 11.613], [3.392, 6.002, 7.301], [3.493, 7.612, 7.577], [7.857, 4.903, 12.758], [0.441, 7.893, 5.624], [5.853, 1.203, 6.109], [0.282, 7.858, 7.266], [1.754, 5.787, 7.367], [6.083, 5.442, 6.566], [9.975, 6.215, 11.976], [4.8, 0.103, 10.022], [0.398, 6.431, 8.076], [9.341, 2.633, 6.048], [6.978, 4.811, 10.2], [3.843, 2.86, 10.285], [2.081, 8.043, 5.352], [0.166, 2.857, 6.95], [4.703, 9.292, 5.943], [3.077, 4.113, 9.587], [6.062, 10.117, 6.454], [10.09, 9.16, 5.043], [3.151, 3.154, 12.86], [6.029, 2.026, 8.57], [2.866, 6.048, 12.134], [9.2, 10.286, 5.819], [0.824, 9.494, 9.276], [1.542, 3.72, 9.179], [0.683, 10.066, 10.787], [9.614, 5.577, 7.481], [10.09, 0.744, 11.058], [4.316, 2.71, 11.857], [9.655, 2.466, 9.283], [6.267, 6.156, 8.009], [4.296, 6.618, 12.704], [4.55, 5.86, 6.1], [2.199, 0.074, 11.185], [10.116, 6.56, 5.113], [7.469, 5.895, 5.793], [5.995, 3.833, 6.57], [8.076, 2.392, 7.028], [6.158, 0.538, 9.248], [4.106, 9.07, 12.014], [9.087, 5.544, 5.904], [8.86, 1.6, 10.414], [3.85, 4.76, 8.271], [0.001, 8.772, 11.489], [1.942, 7.268, 11.648], [7.962, 7.376, 9.811], [0.393, 7.237, 11.166], [6.465, 2.39, 7.052], [8.17, 2.71, 11.372], [0.417, 6.64, 9.642], [9.374, 5.344, 13.192], [8.979, 8.699, 21.216], [6.182, 2.666, 19.686], [4.208, -0.281, 22.968], [7.7, 0.981, 24.546], [7.714, 4.188, 19.181], [7.793, -0.099, 20.778], [0.542, 1.665, 20.784], [5.946, 2.132, 24.975], [7.331, 6.91, 19.333], [5.623, 6.662, 18.194], [9.446, 3.566, 23.444], [2.431, 1.224, 17.057], [4.207, 4.968, 22.962], [9.452, -0.31, 24.921], [0.696, -0.276, 22.963], [4.202, 6.228, 24.544], [9.853, 4.492, 17.1], [2.576, 8.855, 17.287], [9.455, 7.381, 24.974], [7.703, 7.697, 23.16], [4.204, 7.695, 23.155], [6.169, 1.239, 21.15], [2.824, 3.534, 17.916], [4.2, 0.981, 24.547], [4.192, 2.28, 20.13], [3.213, 3.988, 19.693], [5.82, 9.291, 21.244], [0.97, 3.068, 17.393], [4.08, 7.575, 19.271], [0.697, 0.981, 24.545], [2.918, 8.612, 21.309], [0.696, 2.448, 23.154], [0.699, 6.232, 24.54], [4.213, -0.22, 18.925], [5.942, 6.565, 21.544], [9.849, 7.777, 15.726], [5.956, -0.31, 24.918], [4.199, 2.442, 23.152], [2.449, 4.939, 24.906], [9.452, 8.818, 23.447], [7.695, 4.974, 22.963], [2.448, 3.562, 23.441], [7.697, 2.447, 23.156], [0.691, 4.972, 22.96], [3.997, 6.457, 16.696], [1.962, 3.294, 21.26], [6.314, 3.819, 21.32], [8.867, 0.783, 17.576], [9.5, 6.146, 20.623], [2.45, 7.379, 24.972], [0.876, 4.41, 19.155], [4.445, 0.289, 20.992], [9.813, 3.589, 21.297], [5.95, 4.939, 24.92], [7.77, 2.811, 16.848], [5.95, 7.38, 24.977], [4.075, 6.882, 21.148], [5.955, 8.814, 23.449], [7.708, -0.277, 22.965], [2.357, 9.048, 19.417], [7.398, 5.486, 20.934], [5.948, 3.566, 23.446], [9.378, 0.916, 21.296], [9.447, 2.132, 24.974], [2.45, -0.311, 24.914], [7.701, 6.228, 24.548], [2.448, 2.13, 24.972], [4.956, 4.997, 19.336], [2.072, 0.344, 20.345], [0.702, 7.698, 23.15], [9.446, 4.94, 24.916], [2.453, 8.814, 23.447], [0.628, 8.178, 19.444], [8.052, 8.383, 15.214], [6.864, 5.539, 16.852], [4.452, 1.148, 12.244], [0.592, 9.111, 14.607], [5.975, 8.32, 17.134], [2.059, 5.341, 13.335], [9.11, 0.438, 14.027], [8.558, 9.599, 18.907], [1.172, 1.514, 14.034], [3.221, 8.197, 14.445], [10.222, 1.75, 16.27], [4.684, -0.057, 15.963], [0.035, 0.338, 14.892], [7.352, 0.289, 16.367], [6.533, 9.274, 15.668], [2.782, 7.559, 16.089], [8.122, 4.387, 17.399], [0.04, 1.812, 18.844], [9.384, 7.231, 17.605], [5.208, 2.131, 17.703], [9.455, 6.171, 14.565], [1.521, 3.516, 13.805], [4.105, 0.81, 17.374], [2.428, 5.748, 20.82], [9.947, 9.83, 16.598], [0.526, 4.996, 20.851], [9.221, 7.878, 19.39], [1.627, 3.749, 15.585], [7.602, 1.352, 19.156]]}, "run_times": ["melt and quench of 2 cells with the learned potential PET-MAD, 64 runs (174 atoms): 3,138 to 5,772 s each on 4 vCPUs (AMD EPYC, Intel Xeon).", "r²SCAN relaxation, 128 runs (174 atoms): 139 to 947 s each on 16 vCPUs (AMD EPYC, Intel Xeon).", "HSE06 single point, 4 runs (174 atoms): 534 to 1,585 s each on 16 vCPUs (AMD EPYC, Intel Xeon)."]}